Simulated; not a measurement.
{"formula": "LaZrSb2", "space_group": "R-3m", "property": "relaxed structure and formation energy", "method": {"name": "r²SCAN+rVV10", "program": "dft"}, "notes": ["A learned potential took the relaxation's first steps, and DFT finished it. No distortion of lower symmetry was looked for, except any that an order of spins or orbitals brings, so the crystal may be unstable against one.", "The values with spin–orbit coupling rest on a further run, with no atom moved. All the others leave it out.", "The hull is built from a list of measured and predicted phases of these elements, in the same method. Most of those were relaxed by a learned potential and then loosely by DFT, which in a few left the potential's cell as it was.", "In our tests the cohesive energies of 22 transition metals missed by 0.4 eV per atom on average, and a compound carries its elements' errors in proportion.", "The states at the Fermi level are averaged over about 0.1 eV.", "Our list of phases has no other structure of this formula, so none was compared."], "structure": {"cell": {"a": 4.322, "c": 21.561}, "sites": [["La", "3a", 0, 0, 0], ["Zr", "3b", 0, 0, 0.5], ["Sb", "6c", 0, 0, 0.2404]], "relaxed_in": "r²SCAN+rVV10", "before_relaxation": {"source": "a calculated one from the Alexandria database", "space_group": "R-3m", "cell": {"a": 4.338, "c": 21.649}, "sites": [["La", "3a", 0, 0, 0], ["Zr", "3b", 0, 0, 0.5], ["Sb", "6c", 0, 0, 0.2407]]}}, "values": {"formation_energy_eV_per_atom": -1.121, "energy_above_hull_meV_per_atom": 57, "cohesive_energy_eV_per_atom": 5.07, "band_gap_eV": 0.0, "states_at_fermi_level_per_eV_per_atom": 0.57, "unenhanced_sommerfeld_coefficient_mJ_per_K2_per_mol_of_atoms": 1.34, "density_g_per_cm3": 6.76, "volume_Å3_per_atom": 29.07, "magnetic_order": "none", "formation_energy_with_spin_orbit_eV_per_atom": -1.124, "band_gap_with_spin_orbit_eV": 0.0, "states_at_fermi_level_with_spin_orbit_per_eV_per_atom": 0.57, "dimensions_of_bonding": 3, "is_polar": false, "nearest_neighbours_Å": {"Zr–Sb": 2.96, "La–Sb": 3.2}, "neighbours": {"La": "6 Sb at 3.20 Å [octahedron, angles 85 to 95°]", "Zr": "6 Sb at 2.96 Å [octahedron, angles 86 to 94°]", "Sb": "3 Zr at 2.96 Å and 3 La at 3.20 Å"}, "lowest_mixture_of_other_formulas": [{"formula": "LaSb", "space_group": "Fm-3m", "share_of_atoms": 0.5, "formation_energy_eV_per_atom": -1.52, "structure_is_from": "the Materials Project"}, {"formula": "ZrSb", "space_group": "P2_13", "share_of_atoms": 0.5, "formation_energy_eV_per_atom": -0.836, "structure_is_from": "the Materials Project"}], "energy_above_that_mixture_meV_per_atom": 57}, "notes_on_the_results": {"notes": ["The formation energy is relative to double hcp La, ω-Zr (lower in r²SCAN+rVV10 than its usual form) and rhombohedral Sb.", "No lower state came from starting with parallel or opposed spins."], "on_the_method": {"known_error": "On compounds with a large volume per atom in our tests, it missed measured formation enthalpies by 0.06 eV per atom and volumes by 1.7% on average. Its competing phases and elements may have used any of our builds. Put on one zero, their energies agreed within 0.13 meV per atom in nine of ten, but about one magnetic run in fifty ended in another state."}}, "run_times": {"relaxation_and_ground_state": ["The learned potential PET-MAD, first guess at the structure, which DFT may not use (4 atoms): 11 s on 4 vCPUs (AMD EPYC).", "r²SCAN+rVV10 single point, 6 runs: from 6 s (4 atoms, 256 k-points, light settings) to 11 s (8 atoms, 128 k-points, spin-polarised, light settings) on 4 vCPUs (AMD EPYC), summing to 50 s.", "r²SCAN+rVV10 single point, 2 runs (8 atoms, 128 k-points, spin-polarised, light settings): 6 to 8 s each on 16 vCPUs (AMD EPYC).", "r²SCAN+rVV10 relaxation (4 atoms, 392 k-points, 5 steps): 14 s on 4 vCPUs (AMD EPYC).", "r²SCAN+rVV10 relaxation (4 atoms, 2,048 k-points, 3 steps): 10 s on 16 vCPUs (AMD EPYC).", "r²SCAN+rVV10 single point with band energies (4 atoms, 400 k-points, bands at 229 k-points): 10 s on 4 vCPUs (AMD EPYC).", "r²SCAN+rVV10 single point with density of states (4 atoms, 1,323 k-points): 19 s on 4 vCPUs (AMD EPYC).", "r²SCAN+rVV10+SOC single point with density of states (4 atoms, 1,323 k-points): 15 s on 16 vCPUs (AMD EPYC).", "Together these used 17 vCPU-minutes."]}}